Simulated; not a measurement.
{"formula": "Zn2Mn3O8", "space_group": "C2/m", "property": "electronic permittivity and Born charges", "method": {"name": "HSE06 perturbation theory, with the ions held, on the structure from r²SCAN+U (U = 1.7 eV on Mn), in its magnetic order", "program": "dft", "known_error": "In our tests of HSE06 on 15 magnetic insulators, beside four in which it gave no value or didn't finish, the electronic permittivity was typically 6% from the measured one, and no crystal's mean error was much over 10%, except in two compounds of Eu, whose values were 20 and 51% too high."}, "notes": ["The indices and the reflectance, at normal incidence, hold well below the gap and above the vibrations, and the polarisability is by Clausius and Mossotti's relation. A single permittivity is a mean over directions, and the single index and the reflectance follow from the mean electronic permittivity. The principal indices are listed lowest first, and the birefringence is their spread.", "Tensors have x along a and y in the plane of a and b, and a Born tensor is that of the atom at its site's listed position, with a row for each direction of the field. An element's sites are numbered in the structure's order.", "The structure's stability wasn't tested in HSE06.", "The remaining notes are on the crystal's structure and ground state.", "In our tests on oxides, the gap in r²SCAN with a U missed measured ones by 0.5 eV on average, and was about as often too wide as too narrow.", "r²SCAN+U can choose the wrong magnetic order, or give one to a crystal that really has none."], "caution": "The crystal's structure or ground state is in some doubt; see the notes after the results.", "values": {"electronic_permittivity": 5.65, "refractive_index": 2.38, "principal_refractive_indices": [2.083, 2.508, 2.515], "birefringence": 0.432, "reflectance_below_the_gap": 0.166, "electronic_polarisability_Å3_per_formula_unit": 19.3, "electronic_permittivity_tensor": [[4.38, 0, -0.29], [0, 6.33, 0], [-0.29, 0, 6.24]], "born_charges_e": [{"site": "Zn", "mean": 2.56, "tensor": [[3.17, 0, 0.2], [0, 2.25, 0], [0.32, 0, 2.26]]}, {"site": "Mn1", "mean": 4.04, "tensor": [[2.74, 0, -1.71], [0, 3.7, 0], [-1.79, 0, 5.67]]}, {"site": "Mn2", "mean": 4.21, "tensor": [[1.81, 0, 0.09], [0, 6.09, 0], [-0.03, 0, 4.74]]}, {"site": "O1", "mean": -2.24, "tensor": [[-1.0, 0, 0.38], [0, -2.82, 0], [0.36, 0, -2.9]]}, {"site": "O2", "mean": -2.15, "tensor": [[-1.61, 0, 0.61], [0, -3.44, 0], [0.79, 0, -1.41]]}, {"site": "O3", "mean": -2.2, "tensor": [[-1.87, -0.45, -0.22], [-0.64, -1.97, 0.34], [-0.27, 0.43, -2.77]]}]}, "structure": {"cell": {"a": 9.71, "b": 5.685, "c": 4.921, "beta": 101.6}, "sites": [["Zn", "4i", 0.2929, 0, 0.9021], ["Mn", "2a", 0, 0, 0], ["Mn", "4h", 0, 0.2551, 0.5], ["O", "4i", 0.1007, 0, 0.3684], ["O", "4i", 0.3943, 0, 0.6003], ["O", "8j", 0.115, 0.227, 0.865]], "relaxed_in": "r²SCAN+U (U = 1.7 eV on Mn)", "starting_structure": "a calculated one from the Open Quantum Materials Database"}, "ground_state": {"method": "r²SCAN+U", "program": "dft", "energy_above_hull_meV_per_atom": 10, "magnetic_order": "ferromagnetic", "kind_of_order_is_decided_in_this_method": false}, "notes_on_the_results": {"notes": ["The remaining notes are on the crystal's structure and ground state.", "The crystal lies 10 meV per atom above another structure of this formula, one built by analogy with a form of Co₂Mn₃O₈, in space group Pmn2_1.", "The magnetic order is undecided, since the lowest states are too close to rank with confidence.", "The gap depends on the order: in r²SCAN+U and on the same k-points, another state, with opposed spins and no net moment, has a gap that is 0.11 eV wider."]}, "run_times": {"this_property": ["HSE06 single point (13 atoms, 36 k-points, spin-polarised): 22 s on 16 vCPUs (AMD EPYC).", "HSE06 DFPT permittivity and Born charges with their ground state (13 atoms, 36 k-points, further k-points of its own for the field's response, spin-polarised): 5.4 min on 16 vCPUs (AMD EPYC).", "Together these used 92 vCPU-minutes."]}}